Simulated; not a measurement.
{"formula": "Y3Mg3Ir2Cu", "space_group": "P-62m", "property": "plasma frequency and Fermi velocity", "method": {"name": "r²SCAN", "program": "The DFT code and BoltzTraP2 26.3.1", "known_error": "In our tests on 28 metals, its plasma frequencies missed the measured ones by 13% in the median and were mostly too high, most of all in the magnets Fe and FeSn, at 1.7 and 2.6 times the measured."}, "notes": ["BoltzTraP2 interpolated the bands from 629 irreducible k-points. The sums over the Fermi surface are at 300 K, without spin–orbit coupling. The plasma frequency is Drude's, unscreened. All electrons are taken to have one mean free path λ, which isn't calculated. Correlations that make electrons heavier are left out."], "structure": {"cell": {"a": 7.339, "c": 3.975}, "sites": [["Y", "3f", 0.4177, 0, 0], ["Mg", "3g", 0.7543, 0, 0.5], ["Ir", "2d", "1/3", "2/3", 0.5], ["Cu", "1a", 0, 0, 0]], "relaxed_in": "r²SCAN", "starting_structure": "a calculated one from the Open Quantum Materials Database"}, "values": {"plasma_frequency_eV": 3.32, "rms_fermi_velocity_1e5_m_per_s": 3.84, "resistivity_times_mean_free_path_1e-16_ohm_m2": 19.4, "lowest_plasma_frequency_eV": 2.72, "highest_plasma_frequency_eV": 4.27, "resistivity_times_mean_free_path_along_best_axis_1e-16_ohm_m2": 11.3, "resistivity_times_mean_free_path_along_worst_axis_1e-16_ohm_m2": 30.1}, "ground_state": {"method": "r²SCAN", "program": "dft", "energy_above_hull_meV_per_atom": 0, "magnetic_order": "none"}, "notes_on_the_results": {"notes": ["The plasma frequency is 2.72 eV in the ab plane and 4.27 along c, with a root mean square of 3.32. On their own k-mesh, these sums have 0.59 states per eV and atom at the Fermi level.", "The resistivity times λ is 30.1 × 10⁻¹⁶ Ω m² in the ab plane and 11.3 along c, with a harmonic mean of 19.4."]}, "run_times": {"this_property": ["r²SCAN single point with band energies, 2 runs (9 atoms, 270 k-points): 22 s (bands at 56 k-points) and 27 s (bands at 108 k-points) on 4 vCPUs (AMD EPYC).", "r²SCAN single point with band energies, 5 runs (9 atoms, 270 k-points): from 16 s (bands at 252 k-points) to 24 s (bands at 320 k-points) on 16 vCPUs, summing to 1.8 min.", "BoltzTraP2, band interpolation and Boltzmann transport, 4 runs (9 atoms, 6 bands): from 5 s (56 irreducible k-points) to 9 s (629 irreducible k-points) on 4 vCPUs (AMD EPYC), summing to 27 s.", "Together these used 34 vCPU-minutes."]}}